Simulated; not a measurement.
{"formula": "MnPdTe3", "space_group": "Pm", "property": "plasma frequency and Fermi velocity", "method": {"name": "r²SCAN+rVV10", "program": "The DFT code and BoltzTraP2 26.3.1", "known_error": "In our tests on 28 metals, its plasma frequencies missed the measured ones by 13% in the median and were mostly too high, most of all in the magnets Fe and FeSn, at 1.7 and 2.6 times the measured."}, "notes": ["BoltzTraP2 interpolated the bands from 1190 irreducible k-points. The sums over the Fermi surface are at 300 K, without spin–orbit coupling. The plasma frequency is Drude's, unscreened. All electrons are taken to have one mean free path λ, which isn't calculated. Correlations that make electrons heavier are left out.", "These are the figures of the magnetic order that is given, and can change much with that order.", "The remaining notes are on the crystal's structure and ground state.", "r²SCAN+rVV10 can give a metal moments that are too large, or that the real one lacks, and can choose the wrong order."], "structure": {"cell": {"a": 5.535, "b": 3.946, "c": 6.31, "beta": 112.13}, "sites": [["Mn", "1a", 0, 0, 0], ["Pd", "1b", 0.4175, 0.5, 0.2954], ["Te", "1a", 0.21, 0, 0.4521], ["Te", "1a", 0.5186, 0, 0.0552], ["Te", "1b", 0.8617, 0.5, 0.6878]], "relaxed_in": "r²SCAN+rVV10", "starting_structure": "a calculated one from the Alexandria database"}, "values": {"plasma_frequency_eV": 3.26, "rms_fermi_velocity_1e5_m_per_s": 5.02, "resistivity_times_mean_free_path_1e-16_ohm_m2": 25.5, "lowest_plasma_frequency_eV": 2.85, "highest_plasma_frequency_eV": 3.73, "resistivity_times_mean_free_path_along_best_axis_1e-16_ohm_m2": 20.7, "resistivity_times_mean_free_path_along_worst_axis_1e-16_ohm_m2": 30.7, "spin_polarisation_of_current_percent": 62}, "ground_state": {"method": "r²SCAN+rVV10", "program": "dft", "energy_above_hull_meV_per_atom": 144, "magnetic_order": "ferromagnetic"}, "notes_on_the_results": {"notes": ["The plasma frequency is 3.73 eV along b, 3.12 at 19° from a and 2.85 at 19° from the normal to the ab plane, with a root mean square of 3.26.", "The resistivity times λ is 20.7 × 10⁻¹⁶ Ω m² along b, 27.2 at 9° from [10−1] and 30.7 along [101], with a harmonic mean of 25.5.", "The mean plasma frequency is 2.93 eV for the majority spin and 1.41 eV for the minority spin, which add in squares. In these sums the two spins have 0.27 and 0.14 states per eV and atom, with root-mean-square velocities of 5.55 and 3.75 × 10⁵ m/s. With one relaxation time, the current's spin polarisation is 62%, in favour of the majority spin."]}, "run_times": {"this_property": ["r²SCAN+rVV10 single point with band energies, 6 runs (5 atoms, 672 k-points, spin-polarised): from 20 s (bands at 320 k-points) to 59 s (bands at 595 k-points) on 16 vCPUs, summing to 3.6 min.", "BoltzTraP2, band interpolation and Boltzmann transport, 3 runs (5 atoms, 7 bands): from 5 s (172 irreducible k-points) to 9 s (1,190 irreducible k-points) on 4 vCPUs (AMD EPYC), summing to 19 s.", "Together these used 60 vCPU-minutes."]}}